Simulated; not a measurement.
{"property": "charge levels of a point defect", "host": "zinc-blende GaSb", "formula": "GaSb", "space_group": "F-43m", "defect": "a vacancy of Ga", "symbol": "v_Ga", "method": "The defects' values and the gaps are calculated by DFT, and not measured. The main ones are the hybrid HSE06's, with r²SCAN's beside them where those were obtained. The program is the DFT code, a plane-wave PAW code, at 420 eV, with one mean-value k-point in each supercell. In every functional the cell is held at r²SCAN's lattice, and the host's sites and the distances between them are r²SCAN's. At each charge r²SCAN relaxed many starts in the small cell (sites, bonds made or broken, spins and random moves), and the best of those in the main cell. HSE06 then relaxed the best few at the charges that might be stable, with further starts where a carrier might settle on one atom. In the main cell the lowest states' energies add r²SCAN's change from that k-point to a 2×2×2 mesh. Charged cells have Kumagai and Oba's correction (Phys. Rev. B 89, 195205), by our own code, with the static permittivity. Band edges are the perfect crystal's in the same functional, a hybrid's from a coarse mesh plus r²SCAN's change to a fine one, and they aren't shifted to the measured gap. As a check of the size, r²SCAN's lowest structures were relaxed again in the large cell. There is no spin–orbit coupling, dispersion term or vibrational energy. Each run's spin is collinear and fixed. Open shells with no net spin were tried only on dangling bonds in a covalent crystal, or where some moments had turned over by themselves. Holes on separate anions were mostly tried only with parallel spins, so their net spin is undecided.", "known_error": "Against 60 measured levels of pairs, most of them in Si and none a deep one in an oxide, this method's HSE06 missed by 0.09 eV on average and by at most 0.42, so close levels or spins may be in the wrong order, and 14 of the 60 came out metastable or at or beyond a band's edge. Against 18 measured binding energies HSE06 missed by 0.21 eV on average and by at most 0.74, nearly always binding too strongly. Other functionals' values weren't checked against measurements. Levels in wide-gap oxides and nitrides are probably less sure, since they move with the share of exact exchange. The large cell moved about 95% of r²SCAN's levels and bindings by 0.09 eV or less, though it tends to move a layered host's further. Searching 61 defects again, with three times the random moves, found a lower state in HSE06 for 5 of them, by 0.2 to 0.5 eV, and at 7 of 183 stable charges.", "definitions": "Each charge has the lowest sites, shape and spin that were found for it, so a level may join states on unlike sites. Levels are thermodynamic. Stable charges, structures and unlabelled values are HSE06's. A level at or just beyond an edge is of a localised state, and may lie inside the real gap, above all where HSE06's is too narrow. Another functional's values are for the same charges, from its own valence band, and may lie outside its own gap. They're left out where no such state was obtained in it, or its lowest isn't counted. A state isn't counted if a carrier has over 30% of its weight spread on the far half of the atoms, so shallow, hydrogen-like levels are missing, and such a donor or acceptor shows as charged across the gap. Nor is one in which the host breaks down at an extreme charge, by joining its anions with more holes than the parts bring or by further atoms leaving their sites, though most that have a milder charge's shape do count, as do most pairs with v_O at +2. Such states weren't searched in full. A state's energy is its cell's less the perfect cell's, with its electrons exchanged at the valence band's top and no reservoir for its atoms. Its nearest atoms are in Å from its middle. An atom's moment is the spin in its share of the cell, which can be a neighbour's dangling bond's. A small v is a vacancy.", "notes_with_values_in_HSE06_unless_they_name_another_method": ["Some of these results are doubtful; see the notes after them."], "band_gap_eV": {"HSE06": 0.76, "r2SCAN": 0.41}, "stable_charges_in_HSE06": [-1, -2, -3], "charge_transition_levels": [{"transition": "(-1/-2)", "above_valence_band_eV": {"HSE06": 0.27}, "below_conduction_band_in_HSE06_eV": 0.49}, {"transition": "(-2/-3)", "above_valence_band_eV": {"HSE06": 0.4, "r2SCAN": 0.32, "r2SCAN_in_the_large_cell": 0.32}, "below_conduction_band_in_HSE06_eV": 0.35}], "states": [{"method": "HSE06, with r²SCAN's change to the finer mesh in its energy", "charge": -1, "stable_for_fermi_levels_eV": [0.0, 0.27], "net_spin_μB": 2, "structure": "A 4-fold site of Ga is empty. Its largest moments, in μB, are 0.25 on Sb, 0.25 on Sb and 0.25 on Sb.", "energy_eV": {"HSE06": 3786.471}, "of_which_Kumagai_Oba_correction_eV": 0.13, "nearest_atoms": ["Sb -1.31 1.32 -1.31", "Sb -1.34 -1.38 1.38", "Sb 1.38 -1.38 -1.34", "Sb 1.38 1.35 1.38"], "next_state_found": {"method": "HSE06, with r²SCAN's change to the finer mesh in its energy", "higher_by_eV": {"HSE06": 0.06}, "net_spin_μB": 0, "structure": "A 4-fold site of Ga is empty."}}, {"method": "HSE06, with r²SCAN's change to the finer mesh in its energy", "charge": -2, "stable_for_fermi_levels_eV": [0.27, 0.4], "net_spin_μB": 1, "structure": "A 4-fold site of Ga is empty. Its largest moments, in μB, are 0.28 on Sb.", "energy_eV": {"HSE06": 3786.741}, "of_which_Kumagai_Oba_correction_eV": 0.367, "nearest_atoms": ["Sb -1.31 1.33 -1.31", "Sb 1.38 -1.30 -1.33", "Sb -1.33 -1.31 1.37", "Sb 1.40 1.38 1.38"]}, {"method": "HSE06, with r²SCAN's change to the finer mesh in its energy", "charge": -3, "stable_for_fermi_levels_eV": [0.4, 0.76], "net_spin_μB": 0, "structure": "A 4-fold site of Ga is empty.", "energy_eV": {"HSE06": 3787.145}, "of_which_Kumagai_Oba_correction_eV": 0.715, "nearest_atoms": ["Sb -1.32 1.32 -1.32", "Sb 1.33 -1.33 -1.35", "Sb -1.35 -1.33 1.33", "Sb 1.33 1.35 1.33"]}], "search": {"charges_tried": [-5, -4, -3, -2, -1, 0, 1, 2, 3], "r2SCAN_relaxations_in_the_small_cell": 333, "r2SCAN_relaxations_in_the_main_cell": 47, "HSE06_relaxations": 7}, "host_crystal": {"lattice": "relaxed in r²SCAN", "primitive_cell_Å": ["3.0663 -3.0663 0.0000", "-3.0662 0.0000 -3.0659", "3.0663 3.0663 0.0000"], "atoms_Å": ["Ga 3.0663 3.0663 0.0000", "Sb 1.5332 -1.5332 -1.5330"], "static_permittivity_in_r2SCAN_xx_yy_zz": [16.8, 16.8, 16.8], "supercells": {"small": {"atoms": 64, "nearest_image_Å": 12.3}, "main": {"atoms": 216, "nearest_image_Å": 18.4, "matrix": [[3, 6, 3], [3, 0, 3], [3, 0, -3]], "k_point": [0.23, -0.23, -0.25]}, "large": {"atoms": 384, "nearest_image_Å": 24.5}}}, "notes_on_the_results": {"notes_with_values_in_HSE06_unless_they_name_another_method": ["v_Ga(-1) has another spin within 0.1 eV, so its spin is undecided.", "v_Ga(0) has a state whose carrier is too diffuse for this cell (33% of it is on the far half of the atoms), which isn't counted. As the cell gives it, it would be stable by up to 0.13 eV, so a level near that band may be missing."]}, "run_times": ["search of many r²SCAN relaxations, four at a time, in the small cell, 9 runs (63 atoms): 684 to 2,509 s each on 16 vCPUs (AMD EPYC).", "r²SCAN relaxation, in the main cell, 48 runs: 6 to 28 s each on one H100.", "HSE06 band edges, in the primitive cell (2 atoms): 10 s on 32 vCPUs (AMD EPYC).", "r²SCAN band edges, in the primitive cell, 2 runs (2 atoms): 6 to 26 s each on 32 vCPUs (AMD EPYC).", "HSE06 relaxation, in the main cell, 8 runs: 19 to 60 s each on one H100.", "r²SCAN single point, in the main cell on 2×2×2 k-points, 15 runs: 12 to 26 s each on one H100.", "r²SCAN single point, in the main cell, 6 runs: 5 to 9 s each on one H100.", "r²SCAN relaxation, in the large cell, 6 runs: 14 to 76 s each on one H100."]}